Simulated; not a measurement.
{"material": "amorphous Co₆₅Zr₂₀B₁₅", "nominal_atomic_percent": {"B": 15.0, "Co": 65.0, "Zr": 20.0}, "how_its_cells_were_made": "The learned potential PET-OMat-S 1.0 cooled 4 melts of about 100 atoms (starting temperature 3400 to 3600 K) at 94 to 99 K/ps, with its pressure corrected to DFT's, to 45% of their starting temperature, and then to 300 K in a few ps. VASP, in r²SCAN at one k-point, with collinear spin from a ferromagnetic start, then relaxed each glass's atoms and volume at 0 K. So fast a quench leaves more disorder than a real glass has, and the composition may really crystallise or unmix.", "cell": "Number 2 of 4. One cell's values scatter about the glass's.", "atoms_in_the_cell": {"B": 15, "Co": 65, "Zr": 20}, "structure": {"method": "A learned potential's quench, relaxed in r²SCAN by VASP.", "cubic_cell_side_angstrom": 10.672, "positions_angstrom": {"B": [[2.52, 3.0, 10.54], [5.12, 0.69, 4.34], [9.81, 0.62, 9.36], [1.0, 5.99, 8.72], [2.88, 8.24, 9.66], [1.41, 0.19, 6.05], [2.57, 0.27, 7.43], [6.34, 7.95, 5.84], [6.32, 6.24, 0.01], [1.34, 4.2, 2.43], [8.37, 5.58, 6.85], [1.43, 5.95, 1.76], [0.43, 3.25, 6.31], [7.62, 8.9, 4.64], [4.91, 5.14, 0.54]], "Co": [[6.64, 4.12, 0.12], [5.45, 5.09, 9.05], [2.11, 7.62, 4.85], [1.8, 6.77, 10.57], [2.04, 2.05, 6.63], [2.96, 4.74, 9.39], [1.49, 8.09, 2.45], [0.73, 1.42, 10.48], [2.96, 4.72, 1.03], [0.87, 8.08, 8.35], [7.44, 9.47, 6.85], [4.33, 7.72, 5.5], [1.23, 9.76, 4.38], [3.82, 5.57, 5.09], [2.34, 2.07, 8.91], [5.7, 7.84, 1.3], [2.14, 2.53, 1.64], [7.57, 3.52, 2.22], [4.29, 1.23, 8.15], [9.8, 4.81, 8.31], [5.56, 4.51, 4.06], [4.3, 2.56, 4.96], [3.2, 8.76, 0.95], [8.08, 1.19, 2.27], [0.04, 3.76, 4.39], [8.23, 7.25, 5.67], [1.57, 0.15, 1.91], [1.48, 4.22, 7.8], [3.52, 0.32, 5.62], [6.05, 5.81, 6.16], [5.06, 3.63, 1.94], [9.16, 3.64, 6.35], [9.08, 7.29, 7.84], [7.22, 4.2, 7.77], [2.14, 9.03, 6.65], [10.1, 6.83, 9.8], [10.2, 5.19, 2.62], [8.6, 5.32, 1.01], [4.18, 1.49, 2.73], [6.2, 7.42, 3.86], [1.54, 5.71, 3.83], [10.42, 1.37, 5.59], [6.32, 2.14, 3.64], [5.89, 1.07, 6.34], [6.46, 5.74, 2.05], [10.37, 7.47, 3.99], [10.35, 7.12, 1.45], [2.17, 4.16, 5.57], [2.66, 10.05, 9.15], [8.3, 7.42, 2.87], [9.18, 9.4, 8.76], [0.59, 0.15, 8.01], [6.24, 1.86, 0.93], [4.18, 6.75, 10.24], [6.73, 3.2, 5.74], [8.63, 2.41, 4.34], [4.93, 8.98, 10.05], [4.49, 3.14, 10.27], [6.22, 2.37, 8.82], [7.86, 0.26, 4.74], [5.77, 9.68, 5.01], [10.62, 2.4, 8.18], [3.19, 3.9, 3.36], [8.01, 5.64, 9.47], [8.98, 0.16, 0.48]], "Zr": [[3.59, 9.53, 3.47], [4.69, 9.51, 7.43], [0.61, 9.37, 10.61], [4.32, 3.67, 7.23], [6.53, 7.34, 8.28], [8.15, 8.09, 0.31], [9.99, 9.28, 6.12], [10.23, 2.4, 2.09], [6.39, 10.04, 2.42], [0.17, 6.05, 6.2], [8.62, 2.75, 10.0], [9.76, 9.84, 2.91], [3.81, 0.68, 0.31], [8.15, 5.15, 4.31], [3.17, 6.65, 7.66], [3.84, 6.49, 2.56], [6.86, 10.65, 9.57], [8.38, 1.29, 7.21], [0.48, 4.4, 10.59], [1.83, 1.7, 4.06]]}}, "density": {"method": "The volume that VASP's r²SCAN gave after the learned potential's quench.", "known_error": "Against 31 measured amorphous metals it was 3% high on average, and its root-mean-square error in a change was 9%.", "g_per_cm3": 7.95}}